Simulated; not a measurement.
{"formula": "Sr6Ca2Co3Fe5O24", "space_group": "P2", "property": "electric field gradients and quadrupole couplings", "method": {"name": "r²SCAN+U (U = 2.3 eV on Co and 2.5 eV on Fe)", "program": "dft", "known_error": "In our tests on 74 crystals, none a known magnet or with a U, 83 quadrupole couplings lay typically 10% from the measured ones, but small ones can be far off, and in four salts with nearly degenerate d orbitals Fe's Mössbauer splittings were mostly 1.6 to 3 times too large."}, "notes": ["The gradients are for atoms at rest. Vzz is the tensor's principal value of largest size. A coupling is the size of eQVzz/h, for the isotope's tabulated quadrupole moment Q (Stone, IAEA, INDC(NDS)-0833, 2021). A site's number counts its element's sites in the structure's order.", "The gradients are those of the magnetic state, whose order, uneven filling of the orbitals or slight distortion can give a site a gradient or an asymmetry that the structure's symmetry forbids. Where it makes a site's atoms differ, the largest is given. An NQR line leaves out the hyperfine field of that order, which would split it.", "The remaining notes are on the crystal's structure and ground state.", "r²SCAN+U can choose the wrong magnetic order, or give one to a crystal that really has none."], "caution": "Some of these results are doubtful; see the notes after them.", "values": {"sites": {"Sr1": {"Vzz_1e21_V_per_m2": -2.48, "asymmetry": 0.26, "isotope": "87Sr", "quadrupole_coupling_size_MHz": 18.3, "highest_NQR_line_MHz": 3.03}, "Sr2": {"Vzz_1e21_V_per_m2": -1.6, "asymmetry": 0.42, "isotope": "87Sr", "quadrupole_coupling_size_MHz": 11.8, "highest_NQR_line_MHz": 1.94}, "Sr3": {"Vzz_1e21_V_per_m2": -1.67, "asymmetry": 0.53, "isotope": "87Sr", "quadrupole_coupling_size_MHz": 12.3, "highest_NQR_line_MHz": 2.0}, "Ca": {"Vzz_1e21_V_per_m2": -1.3, "asymmetry": 0.31, "isotope": "43Ca", "quadrupole_coupling_size_MHz": 1.28, "highest_NQR_line_MHz": 0.272}, "Co1": {"Vzz_1e21_V_per_m2": 9.87, "asymmetry": 0.12, "Vzz_axis": "along b (towards a neighbouring O)", "isotope": "59Co", "quadrupole_coupling_size_MHz": 100, "highest_NQR_line_MHz": 21.4}, "Co2": {"Vzz_1e21_V_per_m2": 7.8, "asymmetry": 0.05, "Vzz_axis": "towards a neighbouring O", "isotope": "59Co", "quadrupole_coupling_size_MHz": 79.2, "highest_NQR_line_MHz": 17.0}, "Co3": {"Vzz_1e21_V_per_m2": 8.71, "asymmetry": 0.05, "Vzz_axis": "along b (towards a neighbouring O)", "isotope": "59Co", "quadrupole_coupling_size_MHz": 88.5, "highest_NQR_line_MHz": 19.0}, "Fe1": {"Vzz_1e21_V_per_m2": -3.04, "asymmetry": 0.15}, "Fe2": {"Vzz_1e21_V_per_m2": -1.64, "asymmetry": 0.02}, "Fe3": {"Vzz_1e21_V_per_m2": -5.18, "asymmetry": 0.85}, "Fe4": {"Vzz_1e21_V_per_m2": 0.82, "asymmetry": 0.3}, "Fe5": {"Vzz_1e21_V_per_m2": -1.95, "asymmetry": 0.36}, "O1": {"Vzz_1e21_V_per_m2": 10.0, "asymmetry": 0.1, "isotope": "17O", "quadrupole_coupling_size_MHz": 6.22, "highest_NQR_line_MHz": 1.86}, "O2": {"Vzz_1e21_V_per_m2": 10.4, "asymmetry": 0.07, "isotope": "17O", "quadrupole_coupling_size_MHz": 6.42, "highest_NQR_line_MHz": 1.93}, "O3": {"Vzz_1e21_V_per_m2": 13.3, "asymmetry": 0.09, "isotope": "17O", "quadrupole_coupling_size_MHz": 8.25, "highest_NQR_line_MHz": 2.47}, "O4": {"Vzz_1e21_V_per_m2": 13.8, "asymmetry": 0.13, "isotope": "17O", "quadrupole_coupling_size_MHz": 8.53, "highest_NQR_line_MHz": 2.55}, "O5": {"Vzz_1e21_V_per_m2": 9.35, "asymmetry": 0.28, "isotope": "17O", "quadrupole_coupling_size_MHz": 5.78, "highest_NQR_line_MHz": 1.71}, "O6": {"Vzz_1e21_V_per_m2": 9.01, "asymmetry": 0.2, "isotope": "17O", "quadrupole_coupling_size_MHz": 5.58, "highest_NQR_line_MHz": 1.66}, "O7": {"Vzz_1e21_V_per_m2": 12.8, "asymmetry": 0.02, "isotope": "17O", "quadrupole_coupling_size_MHz": 7.91, "highest_NQR_line_MHz": 2.37}, "O8": {"Vzz_1e21_V_per_m2": 13.2, "asymmetry": 0.06, "isotope": "17O", "quadrupole_coupling_size_MHz": 8.16, "highest_NQR_line_MHz": 2.45}, "O9": {"Vzz_1e21_V_per_m2": 13.2, "asymmetry": 0.05, "isotope": "17O", "quadrupole_coupling_size_MHz": 8.19, "highest_NQR_line_MHz": 2.45}, "O10": {"Vzz_1e21_V_per_m2": 13.5, "asymmetry": 0.08, "isotope": "17O", "quadrupole_coupling_size_MHz": 8.37, "highest_NQR_line_MHz": 2.51}, "O11": {"Vzz_1e21_V_per_m2": 9.34, "asymmetry": 0.21, "isotope": "17O", "quadrupole_coupling_size_MHz": 5.78, "highest_NQR_line_MHz": 1.72}, "O12": {"Vzz_1e21_V_per_m2": 11.8, "asymmetry": 0.17, "isotope": "17O", "quadrupole_coupling_size_MHz": 7.31, "highest_NQR_line_MHz": 2.18}, "O13": {"Vzz_1e21_V_per_m2": 13.3, "asymmetry": 0.06, "isotope": "17O", "quadrupole_coupling_size_MHz": 8.25, "highest_NQR_line_MHz": 2.47}, "O14": {"Vzz_1e21_V_per_m2": 13.1, "asymmetry": 0.07, "isotope": "17O", "quadrupole_coupling_size_MHz": 8.09, "highest_NQR_line_MHz": 2.42}, "O15": {"Vzz_1e21_V_per_m2": 13.3, "asymmetry": 0.08, "isotope": "17O", "quadrupole_coupling_size_MHz": 8.21, "highest_NQR_line_MHz": 2.46}, "O16": {"Vzz_1e21_V_per_m2": 12.3, "asymmetry": 0.15, "isotope": "17O", "quadrupole_coupling_size_MHz": 7.61, "highest_NQR_line_MHz": 2.27}}}, "structure": {"cell": {"a": 7.647, "b": 7.66, "c": 7.687, "beta": 89.9}, "sites": [["Sr", "2e", 0.249, 0, 0.2513], ["Sr", "2e", 0.2477, 0.0006, 0.7488], ["Sr", "2e", 0.2479, 0.4995, 0.7493], ["Ca", "2e", 0.2476, 0.4995, 0.2551], ["Co", "1a", 0, 0.252, 0], ["Co", "1a", 0, 0.7477, 0], ["Co", "1c", 0.5, 0.7488, 0], ["Fe", "1b", 0, 0.2513, 0.5], ["Fe", "1b", 0, 0.7479, 0.5], ["Fe", "1c", 0.5, 0.2533, 0], ["Fe", "1d", 0.5, 0.2512, 0.5], ["Fe", "1d", 0.5, 0.7479, 0.5], ["O", "1a", 0, 0.0184, 0], ["O", "1a", 0, 0.4837, 0], ["O", "1b", 0, -0.0008, 0.5], ["O", "1b", 0, 0.4996, 0.5], ["O", "1c", 0.5, 0.5157, 0], ["O", "1c", 0.5, 0.9837, 0], ["O", "1d", 0.5, 0.0018, 0.5], ["O", "1d", 0.5, 0.4974, 0.5], ["O", "2e", -0.02, 0.2506, 0.2591], ["O", "2e", 0.0269, 0.7413, 0.2561], ["O", "2e", 0.2316, 0.75, -0.0196], ["O", "2e", 0.2599, 0.2577, 0.0261], ["O", "2e", 0.2503, 0.7494, 0.5237], ["O", "2e", 0.2509, 0.2565, 0.4751], ["O", "2e", 0.4731, 0.7426, 0.2564], ["O", "2e", 0.5225, 0.2498, 0.2483]], "relaxed_in": "r²SCAN+U (U = 2.3 eV on Co and 2.5 eV on Fe)", "starting_structure": "a calculated one from the Materials Project"}, "ground_state": {"method": "r²SCAN+U", "program": "dft", "energy_above_hull_meV_per_atom": 43, "magnetic_order": "ferromagnetic"}, "notes_on_the_results": {"notes": ["By Löwdin's projections, Co1's d orbitals hold 6.93 electrons, and dxy + dx²−y² − (dxz + dyz)/2 − dz² is +0.64, with z along the axis of Vzz; Co2's d orbitals hold 6.94 electrons, and dxy + dx²−y² − (dxz + dyz)/2 − dz² is +0.61, with z along the axis of Vzz; Co3's d orbitals hold 6.93 electrons, and dxy + dx²−y² − (dxz + dyz)/2 − dz² is +0.62, with z along the axis of Vzz. These counts move charge from anions to cations, so they compare only between sites with like neighbours, and to about 0.03 electron. A positive imbalance makes Vzz more positive, but uneven p orbitals, which aren't counted, often outweigh it.", "At Sr1, Sr2, Sr3, Ca, Fe1, Fe2, Fe3, Fe4, Fe5, O1, O2, O3, O4, O5, O6, O7, O8, O9, O10, O11, O12, O13, O14, O15 and O16, a coarser mesh of k-points may change the gradient by up to a quarter, or by 0.04 × 10²¹ V/m² where it is small.", "Where the asymmetry is near 1, Vzz's sign and axis say little.", "The remaining notes are on the crystal's structure and ground state.", "The electrons with a U may settle in several states, and this is the lowest that a search found in this cell.", "The crystal comes out as a metal with its U, which suits insulators: a U favours moments, and an order of charges or orbitals that would open a gap can be missed."]}, "run_times": {"this_property": ["r²SCAN+U single point with electric field gradients, 2 runs (40 atoms, spin-polarised): 5.8 min (128 k-points) and 12 min (240 k-points) on 16 vCPUs (Intel Xeon).", "r²SCAN+U single point (40 atoms, 200 k-points, spin-polarised): 5.8 min on 16 vCPUs (AMD EPYC).", "Together these used 6.3 vCPU-hours."]}}